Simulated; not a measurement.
{"formula": "AlF3", "space_group": "P4/nmm", "property": "point defect", "of": {"defect": "S on F's site", "site": ["F", "8j", 0.1212, 0.1212, 0.0909]}, "method": {"name": "r²SCAN supercell at one k-point, searched from several starting structures in PBEsol, corrected for its size, and set against HSE06's band edges", "program": "VASP 6.6.1, with our DFT code for the band edges and the permittivity, and pydefect 0.10.1 for the correction", "known_error": "Twenty-four acceptors' levels were 0.26 eV from measured ones on average, and mostly too deep; formation energies were 0.5 eV off for Schottky and Frenkel pairs, nearly all in halides, and a like calculation of neutral oxygen vacancies was 0.8 eV off."}, "notes": ["The remaining notes are on the crystal's structure and ground state.", "A real form can lie above another if it is made at high pressure or temperature. DFT can also misrank two forms, as r²SCAN puts rutile above anatase, and hcp Co above bcc.", "The gap of a halide in r²SCAN is typically 25 to 35% too narrow, by our tests."], "caution": "Some of these results are doubtful; see the notes after them.", "structure": {"origin_choice": 2, "cell": {"a": 10.2, "c": 7.188}, "sites": [["Al", "2c", 0.25, 0.25, 0.0907], ["Al", "2c", 0.25, 0.25, 0.5876], ["Al", "4d", 0, 0, 0], ["Al", "8i", 0.25, 0.5864, 0.6715], ["F", "2c", 0.25, 0.25, 0.3378], ["F", "2c", 0.25, 0.25, 0.8412], ["F", "4f", 0.75, 0.25, 0.2448], ["F", "8h", 0.1267, 0.8733, 0.5], ["F", "8i", 0.25, 0.0764, 0.5887], ["F", "8j", 0.1212, 0.1212, 0.0909], ["F", "16k", 0.0516, 0.6225, 0.1629]], "relaxed_in": "r²SCAN", "starting_structure": "a measured one from the Crystallography Open Database"}, "values": {"stable_charges": null, "transition_levels": null, "formation_energy_with_fermi_level_at_valence_band_top_eV": null, "formation_energy_with_fermi_level_in_mid_gap_eV": null}, "ground_state": {"method": "r²SCAN", "program": "our DFT code", "energy_above_hull_meV_per_atom": 23, "magnetic_order": "none"}, "notes_on_the_results": {"notes": ["Charges from +3 to −1 were calculated, in a supercell of 128 atoms whose images lie 12.5 Å apart. There, at one mean-value k-point, away from Γ, VASP relaxed 20 defect structures with PBEsol, and then, with r²SCAN, the best at each charge that the defect held. A relaxation stops, often at its first step in the second functional, once it is predicted to gain under 4 meV more in the first or 8 meV in the second, and that gain is counted. One that runs out of steps may have up to 50 meV left. The size correction (after Kumagai and Oba) uses a static permittivity of 4.4 to 4.8 by axis. Of three sites it is on the one that is lowest at a charge of −1, by 0.36 and 1.30 eV in PBEsol. Its other charges were started only there, and on another site its levels may differ. Of the seven sites that F has, only three were calculated.", "The band edges are HSE06's, by our DFT code, 10.0 eV apart. Aligned by the mean electrostatic potential, HSE06's valence-band top lies 1.17 eV below r²SCAN's, and its conduction-band bottom 0.25 eV above r²SCAN's, whose gap is 8.61 eV with the supercell's settings. Unless it is said below, a deep level stays put while those edges move, so its depth changes by that edge's shift.", "The defect's levels aren't settled, since at a charge of +3 and +1 a run didn't finish or didn't settle.", "The study goes on without counting those runs of the defect, so none of the numbers below is settled. As the Fermi level rises through the gap, the defect's charge goes from +3 to +2, then +1, then 0, then −1. (+3/+2) lies 1.65 eV above the valence-band top and 8.38 eV below the conduction-band bottom. (+2/+1) lies 2.47 eV above the valence-band top and 7.55 eV below the conduction-band bottom. (+1/0) lies 3.01 eV above the valence-band top and 7.02 eV below the conduction-band bottom. (0/−1) lies 6.09 eV above the valence-band top and 3.94 eV below the conduction-band bottom. A missing state could only deepen the acceptor level.", "At a charge of −1, it has 2 Al at 2.19 Å, where F had 2 Al at 1.86 Å, and lies 0.7 Å off the site. At a charge of 0, with one unpaired electron and 89% of the atoms' spin on one S, it has 2 Al at 2.30 Å and 3 F at 2.76 to 2.79 Å, where F had 2 Al at 1.86 Å and 3 F at 2.57 to 2.64 Å, and lies 0.7 Å off the site. At a charge of +1, it has 1 F at 1.76 Å, where F had 2 Al at 1.86 Å (of which 2 Al are now 2.32 to 2.38 Å away), and lies 0.7 Å off the site, and one F atom has moved 1.0 Å towards the defect's site. At a charge of +2, with one unpaired electron and 74% of the atoms' spin on one S, it has 1 F at 1.57 Å, where F had 2 Al at 1.86 Å (of which 2 Al are now 2.42 to 2.47 Å away), and lies 0.5 Å off the site, and one F atom has moved 1.8 Å off its site. At a charge of +3, it has 3 F at 1.75 to 2.04 Å, where F had 2 Al at 1.86 Å (of which 2 Al are now 2.94 to 3.38 Å away), and lies 1.9 Å off the site, and one F atom has moved 2.8 Å towards the defect's site.", "Formation energy, not settled: 1.89 eV with the Fermi level in mid-gap (−5.24 eV at the valence-band top and −2.05 eV at the conduction-band bottom), under the conditions of growth that favour the defect most, with chemical potentials, counted from the elements at 0 K, of 0.00 eV for S and −4.09 eV for F, in equilibrium with elemental S and solid Al₂S₃ from the Materials Project. Where the energy is below zero, the defect would form until it had moved the Fermi level.", "At a charge of −1 the defect can capture a hole from the valence-band top, which frees 6.09 eV. Its luminescence isn't settled, since its levels aren't, so these numbers are only for information. The atoms then move, by 1.6 amu^½ Å in mass-weighted distance, and give 1.37 eV to phonons, so the emission peaks at 4.71 eV. Of that relaxation, 0.57 eV is the correction for the cell's size, mostly for the ions' polarisation beyond it. The motion and its forces are only those within the cell. By the forces that set off that motion, the phonons' mean energy is 71 meV, and so the Huang–Rhys factor is 19. That makes the band 0.74 eV wide at half its height in the cold, and 0.78 eV at 300 K. The two states' parabolas cross 4.0 eV up, which is the classical barrier to capture without light. Any error in HSE06's gap passes into these energies.", "At a charge of +3 and +1 at least one starting structure didn't settle, or rearranged the whole cell, and is left out.", "No charge more positive than +3 was calculated, though it may reach one, so a level may be missing, and the formation energy too high. Only the nearest neighbours are listed, so longer bonds may be left out.", "The remaining notes are on the crystal's structure and ground state.", "The crystal lies 23 meV per atom above another structure of this formula, a measured one (COD 1000467) in space group R-3c."]}, "run_times": {"this_property": ["Our DFT code, r²SCAN single point (64 atoms, 16 k-points): 34 s on 4 vCPUs (AMD EPYC).", "Our DFT code, HSE06 single point (64 atoms, 8 k-points): 1.8 min on 32 vCPUs (AMD EPYC).", "Our DFT code, r²SCAN single point with band energies (64 atoms, 36 k-points, bands at 4 k-points): 17 s on 16 vCPUs (AMD EPYC).", "Our DFT code, r²SCAN DFPT Γ-point phonons, permittivity and Born charges with their ground state (64 atoms, 16 k-points, further k-points of its own for the field's response): 3.8 min on 16 vCPUs (AMD EPYC).", "pydefect, finite-size charge corrections, 19 runs: 2 to 3 s each on 4 vCPUs (AMD EPYC), summing to 44 s.", "Its runs, timed or not, include those on the perfect crystal, and any on an element, but not those behind its hull of competing phases."]}}